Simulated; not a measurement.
{"formula": "Cu3O2(AsF6)", "space_group": "C2/m", "property": "surface energy and work function", "of": {"face": "(1 0 0)", "terminations": ["2 F, with F at 0.15 Å beneath it as cut", "O, with 2 Cu at 0.91 Å beneath it as cut"]}, "method": {"name": "r²SCAN+rVV10 on a slab", "program": "dft", "known_error": "In our r²SCAN tests on four faces of Fe and Ni, work functions were 0.25 to 1.0 eV too low, and Fe's mean surface energy matched measurement; other magnets' are untested."}, "notes": ["The slab was started in the crystal's magnetic order, and no other was tried at the face.", "The surface stress is rough: in our test on one face of a metal, it went from 0.8 to 1.9 N/m with the mesh and the thickness.", "Layers, chains or molecules can stay where the learned potential left them, with forces under the limit, so the outer atoms' moves are unsure.", "The moments are sizes, for each element's outermost atoms, however deep those lie. Each is within a sphere whose radius is about 0.4 of its atom's shortest bond, so a change in that bond at the face changes the value by that alone.", "The slab's two sides differ, so its energy and stress are their means, and any pair of numbers is in the order of the terminations.", "The slab is bare and stoichiometric. A learned potential (PET-OMat) chose its cut and starting positions, from which r²SCAN+rVV10 relaxed it, with its middle held. A reconstruction may have been missed, and no other thickness was tried.", "The remaining notes are on the crystal's structure and ground state.", "r²SCAN binds monovalent Cu in oxides too weakly against divalent Cu and the metal, by about 0.1 eV for each Cu atom in our test against measurement. So it makes Cu₂O unstable against CuO and Cu, though the real one is stable.", "Without a U, r²SCAN+rVV10 can turn an insulating oxide or halide with moments into a metal.", "r²SCAN+rVV10 can give a metal moments that are too large, or that the real one lacks, and can choose the wrong order."], "caution": "Some of these results are doubtful; see the notes after them.", "values": {"mean_surface_energy_J_per_m2": 0.63, "work_function_eV": [5.99, 5.76], "mean_tensile_surface_stress_averaged_over_directions_N_per_m": 0.2, "outer_atoms_move_out_from_slab_middle_A": [{"F": -0.23}, {"O": -0.15}], "moment_within_spheres_of_topmost_atoms_μB": [{"Cu": 0.27}, {"Cu": 0.44}], "their_moment_within_spheres_in_the_crystal_μB": [{"Cu": 0.41}, {"Cu": 0.44}]}, "structure": {"cell": {"a": 10.561, "b": 6.107, "c": 5.088, "beta": 91.48}, "sites": [["Cu", "2a", 0, 0, 0], ["Cu", "4e", 0.25, 0.25, 0], ["As", "2d", 0, 0.5, 0.5], ["O", "4i", 0.1642, 0, 0.9465], ["F", "4i", 0.4138, 0, 0.1999], ["F", "8j", 0.1001, 0.2985, 0.3813]], "relaxed_in": "r²SCAN+rVV10", "starting_structure": "a calculated one from the Alexandria database", "slab": {"atoms": 36, "thickness_A": 15.8, "surface_cell": {"a": 5.09, "b": 6.11, "gamma": 90.0}}}, "ground_state": {"method": "r²SCAN+rVV10", "program": "dft", "energy_above_hull_meV_per_atom": 166, "magnetic_order": "ferromagnetic", "kind_of_order_is_decided_in_this_method": false}, "notes_on_the_results": {"notes": ["Relaxing moves Cu atoms by up to 1.2 Å, so the values are of a face that has rearranged, and may no longer end as it was cut.", "The cut breaks 3.2 Cu–O (1.76 Å) bonds per nm², besides 12.9 Cu–F (2.50 to 2.55 Å) contacts, for the two new faces together.", "The remaining notes are on the crystal's structure and ground state.", "The magnetic order is undecided, since the lowest states are too close to rank with confidence."]}, "run_times": {"this_property": ["The learned potential PET-OMat, first guess at the structure, which DFT may not use (12 atoms): 9 s on 4 vCPUs (AMD EPYC).", "The learned potential PET-OMat, screening and relaxations of candidate slabs, 3 runs (at most 96 atoms): from 4.0 min (1 face) to 12 min (13 faces) on 16 vCPUs (AMD EPYC), summing to 20 min.", "r²SCAN+rVV10 relaxation in a fixed cell, 4 runs (spin-polarised, cell with vacuum): from 64 s (36 atoms, 36 k-points, 7 steps) to 30 min (72 atoms, 24 k-points, 17 steps) on 16 vCPUs, summing to 49 min.", "r²SCAN+rVV10 single point, 8 runs (spin-polarised): from 59 s (12 atoms, 1,053 k-points) to 13 min (72 atoms, 55 k-points, cell with vacuum) on 16 vCPUs (Intel Xeon), summing to 34 min.", "Together these used 27 vCPU-hours.", "These runs were for 4 cuts of its faces together."]}}